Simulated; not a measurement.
{"formula": "Y2CuB4O10", "space_group": "P2_1/c", "property": "shifts of the vibrations at Γ with pressure", "method": {"name": "harmonic modes at Γ, from force constants by displacements in r²SCAN, in cells with 2% less and more volume, with the shape and atoms relaxed, in the same magnetic order", "program": "The DFT code, with our own scripts for the modes and their slopes", "known_error": "We haven't tested a magnet's slopes against measurement, but in 14 insulators without moments, half of 62 measured slopes, all under 10 cm⁻¹ per GPa, were met within 0.4."}, "notes": ["A Grüneisen parameter is −d ln ν/d ln V, and a slope is that times the frequency over the bulk modulus, both at zero pressure and 0 K.", "In our tests, two codes' Grüneisen parameters differed by up to 0.15 for lines above 170 cm⁻¹, and mostly by up to 0.4 for those from 90 to 150, and none under 90 was compared. For a line near 90 cm⁻¹ that pressure softens fast, they were −5.9 and −4.4.", "Polar modes are taken at their transverse frequencies.", "The cell's angles change too, so the axes' changes needn't add up to the volume's.", "The remaining notes are on the crystal's structure and ground state.", "r²SCAN can choose the wrong magnetic order, or give one to a crystal that really has none."], "caution": "The crystal's structure or ground state is in some doubt; see the notes after the results.", "values": {"highest_mode_slope_cm-1_per_GPa": 4.4, "highest_mode_gruneisen_parameter": 0.79, "least_gruneisen_parameter_of_modes_from_50_cm-1": 0.48, "modes": [{"frequency_cm-1": 112, "symmetry": "Au", "allowed_in": "infrared", "gruneisen_parameter": 1.9, "slope_cm-1_per_GPa": 1.1, "kinetic_energy_and_motion": "Y 53%, Cu 40%"}, {"frequency_cm-1": 121, "symmetry": "Bu", "allowed_in": "infrared", "gruneisen_parameter": 1.1, "slope_cm-1_per_GPa": 0.7, "kinetic_energy_and_motion": "Cu 67%, Y 22%"}, {"frequency_cm-1": 129, "symmetry": "Ag", "allowed_in": "Raman", "gruneisen_parameter": 2.7, "slope_cm-1_per_GPa": 1.8, "kinetic_energy_and_motion": "Y 90%"}, {"frequency_cm-1": 141, "symmetry": "Bg", "allowed_in": "Raman", "gruneisen_parameter": 1.7, "slope_cm-1_per_GPa": 1.2, "kinetic_energy_and_motion": "Y 91%"}, {"frequency_cm-1": 142, "symmetry": "Au", "allowed_in": "infrared", "gruneisen_parameter": 3.2, "slope_cm-1_per_GPa": 2.3, "kinetic_energy_and_motion": "Y 70%, Cu 16%"}, {"frequency_cm-1": 153, "symmetry": "Ag", "allowed_in": "Raman", "gruneisen_parameter": 0.7, "slope_cm-1_per_GPa": 0.5, "kinetic_energy_and_motion": "Y 79%, O 18%"}, {"frequency_cm-1": 163, "symmetry": "Au", "allowed_in": "infrared", "gruneisen_parameter": 1.2, "slope_cm-1_per_GPa": 1.0, "kinetic_energy_and_motion": "Cu 53%, O 24%, Y 18%"}, {"frequency_cm-1": 167, "symmetry": "Bu", "allowed_in": "infrared", "gruneisen_parameter": 1.1, "slope_cm-1_per_GPa": 0.9, "kinetic_energy_and_motion": "Cu 41%, Y 41%, O 15%"}, {"frequency_cm-1": 180, "symmetry": "Ag", "allowed_in": "Raman", "gruneisen_parameter": 0.53, "slope_cm-1_per_GPa": 0.5, "kinetic_energy_and_motion": "O 68%, Y 26%"}, {"frequency_cm-1": 186, "symmetry": "Bu", "allowed_in": "infrared", "gruneisen_parameter": 1.78, "slope_cm-1_per_GPa": 1.7, "kinetic_energy_and_motion": "Cu 42%, Y 37%, O 19%"}, {"frequency_cm-1": 190, "symmetry": "Bg", "allowed_in": "Raman", "gruneisen_parameter": 1.0, "slope_cm-1_per_GPa": 0.9, "kinetic_energy_and_motion": "O 71%, Y 25%"}, {"frequency_cm-1": 197, "symmetry": "Au", "allowed_in": "infrared", "gruneisen_parameter": 0.79, "slope_cm-1_per_GPa": 0.8, "kinetic_energy_and_motion": "Cu 61%, Y 21%"}, {"frequency_cm-1": 215, "symmetry": "Au", "allowed_in": "infrared", "gruneisen_parameter": 1.08, "slope_cm-1_per_GPa": 1.2, "kinetic_energy_and_motion": "Cu 54%, Y 24%, O 21%"}, {"frequency_cm-1": 216, "symmetry": "Bg", "allowed_in": "Raman", "gruneisen_parameter": 1.62, "slope_cm-1_per_GPa": 1.8, "kinetic_energy_and_motion": "Y 70%, O 27%"}, {"frequency_cm-1": 222, "symmetry": "Ag", "allowed_in": "Raman", "gruneisen_parameter": 1.23, "slope_cm-1_per_GPa": 1.4, "kinetic_energy_and_motion": "O 49%, Y 39%"}, {"frequency_cm-1": 235, "symmetry": "Bu", "allowed_in": "infrared", "gruneisen_parameter": 1.22, "slope_cm-1_per_GPa": 1.4, "kinetic_energy_and_motion": "O 52%, Cu 30%"}, {"frequency_cm-1": 235, "symmetry": "Bg", "allowed_in": "Raman", "gruneisen_parameter": 1.07, "slope_cm-1_per_GPa": 1.3, "kinetic_energy_and_motion": "Y 50%, O 48%"}, {"frequency_cm-1": 243, "symmetry": "Au", "allowed_in": "infrared", "gruneisen_parameter": 1.84, "slope_cm-1_per_GPa": 2.2, "kinetic_energy_and_motion": "Y 49%, O 40%"}, {"frequency_cm-1": 246, "symmetry": "Bg", "allowed_in": "Raman", "gruneisen_parameter": 0.92, "slope_cm-1_per_GPa": 1.1, "kinetic_energy_and_motion": "O 62%, Y 32%"}, {"frequency_cm-1": 246, "symmetry": "Ag", "allowed_in": "Raman", "gruneisen_parameter": 2.06, "slope_cm-1_per_GPa": 2.5, "kinetic_energy_and_motion": "O 50%, Y 42%"}, {"frequency_cm-1": 258, "symmetry": "Bu", "allowed_in": "infrared", "gruneisen_parameter": 1.98, "slope_cm-1_per_GPa": 2.6, "kinetic_energy_and_motion": "Y 61%, O 31%"}, {"frequency_cm-1": 265, "symmetry": "Bu", "allowed_in": "infrared", "gruneisen_parameter": 0.89, "slope_cm-1_per_GPa": 1.2, "kinetic_energy_and_motion": "O 71%"}, {"frequency_cm-1": 267, "symmetry": "Au", "allowed_in": "infrared", "gruneisen_parameter": 1.09, "slope_cm-1_per_GPa": 1.5, "kinetic_energy_and_motion": "O 78%"}, {"frequency_cm-1": 290, "symmetry": "Bu", "allowed_in": "infrared", "gruneisen_parameter": 1.6, "slope_cm-1_per_GPa": 2.3, "kinetic_energy_and_motion": "O 56%, Y 18%, Cu 15%"}, {"frequency_cm-1": 304, "symmetry": "Bg", "allowed_in": "Raman", "gruneisen_parameter": 1.58, "slope_cm-1_per_GPa": 2.4, "kinetic_energy_and_motion": "O 76%, Y 16%"}, {"frequency_cm-1": 316, "symmetry": "Ag", "allowed_in": "Raman", "gruneisen_parameter": 1.1, "slope_cm-1_per_GPa": 1.7, "kinetic_energy_and_motion": "O 85%"}, {"frequency_cm-1": 321, "symmetry": "Bu", "allowed_in": "infrared", "gruneisen_parameter": 1.72, "slope_cm-1_per_GPa": 2.8, "kinetic_energy_and_motion": "O 52%, Cu 40%"}, {"frequency_cm-1": 323, "symmetry": "Au", "allowed_in": "infrared", "gruneisen_parameter": 1.05, "slope_cm-1_per_GPa": 1.7, "kinetic_energy_and_motion": "O 81%"}, {"frequency_cm-1": 335, "symmetry": "Ag", "allowed_in": "Raman", "gruneisen_parameter": 1.63, "slope_cm-1_per_GPa": 2.7, "kinetic_energy_and_motion": "O 86%"}, {"frequency_cm-1": 352, "symmetry": "Ag", "allowed_in": "Raman", "gruneisen_parameter": 0.97, "slope_cm-1_per_GPa": 1.7, "kinetic_energy_and_motion": "O 77%, B 21%"}, {"frequency_cm-1": 360, "symmetry": "Bg", "allowed_in": "Raman", "gruneisen_parameter": 1.35, "slope_cm-1_per_GPa": 2.4, "kinetic_energy_and_motion": "O 86%"}, {"frequency_cm-1": 368, "symmetry": "Au", "allowed_in": "infrared", "gruneisen_parameter": 1.47, "slope_cm-1_per_GPa": 2.7, "kinetic_energy_and_motion": "O 83%"}, {"frequency_cm-1": 372, "symmetry": "Bu", "allowed_in": "infrared", "gruneisen_parameter": 1.13, "slope_cm-1_per_GPa": 2.1, "kinetic_energy_and_motion": "O 83%"}, {"frequency_cm-1": 390, "symmetry": "Bg", "allowed_in": "Raman", "gruneisen_parameter": 1.44, "slope_cm-1_per_GPa": 2.8, "kinetic_energy_and_motion": "O 81%, B 19%"}, {"frequency_cm-1": 399, "symmetry": "Ag", "allowed_in": "Raman", "gruneisen_parameter": 1.18, "slope_cm-1_per_GPa": 2.4, "kinetic_energy_and_motion": "O 88%"}, {"frequency_cm-1": 404, "symmetry": "Au", "allowed_in": "infrared", "gruneisen_parameter": 1.32, "slope_cm-1_per_GPa": 2.7, "kinetic_energy_and_motion": "O 85%"}, {"frequency_cm-1": 411, "symmetry": "Au", "allowed_in": "infrared", "gruneisen_parameter": 0.88, "slope_cm-1_per_GPa": 1.8, "kinetic_energy_and_motion": "O 73%"}, {"frequency_cm-1": 417, "symmetry": "Bg", "allowed_in": "Raman", "gruneisen_parameter": 1.31, "slope_cm-1_per_GPa": 2.7, "kinetic_energy_and_motion": "O 86%"}, {"frequency_cm-1": 418, "symmetry": "Ag", "allowed_in": "Raman", "gruneisen_parameter": 0.87, "slope_cm-1_per_GPa": 1.8, "kinetic_energy_and_motion": "O 92%"}, {"frequency_cm-1": 422, "symmetry": "Bu", "allowed_in": "infrared", "gruneisen_parameter": 1.18, "slope_cm-1_per_GPa": 2.5, "kinetic_energy_and_motion": "O 93%"}, {"frequency_cm-1": 458, "symmetry": "Au", "allowed_in": "infrared", "gruneisen_parameter": 1.06, "slope_cm-1_per_GPa": 2.4, "kinetic_energy_and_motion": "O 82%"}, {"frequency_cm-1": 460, "symmetry": "Bg", "allowed_in": "Raman", "gruneisen_parameter": 1.14, "slope_cm-1_per_GPa": 2.6, "kinetic_energy_and_motion": "O 86%"}, {"frequency_cm-1": 468, "symmetry": "Ag", "allowed_in": "Raman", "gruneisen_parameter": 1.09, "slope_cm-1_per_GPa": 2.6, "kinetic_energy_and_motion": "O 88%"}, {"frequency_cm-1": 469, "symmetry": "Bg", "allowed_in": "Raman", "gruneisen_parameter": 0.89, "slope_cm-1_per_GPa": 2.1, "kinetic_energy_and_motion": "O 77%, B 21%"}, {"frequency_cm-1": 474, "symmetry": "Bu", "allowed_in": "infrared", "gruneisen_parameter": 1.0, "slope_cm-1_per_GPa": 2.4, "kinetic_energy_and_motion": "O 89%"}, {"frequency_cm-1": 488, "symmetry": "Au", "allowed_in": "infrared", "gruneisen_parameter": 1.03, "slope_cm-1_per_GPa": 2.5, "kinetic_energy_and_motion": "O 84%"}, {"frequency_cm-1": 499, "symmetry": "Ag", "allowed_in": "Raman", "gruneisen_parameter": 0.79, "slope_cm-1_per_GPa": 2.0, "kinetic_energy_and_motion": "O 97%"}, {"frequency_cm-1": 500, "symmetry": "Bu", "allowed_in": "infrared", "gruneisen_parameter": 0.85, "slope_cm-1_per_GPa": 2.1, "kinetic_energy_and_motion": "O 86%"}, {"frequency_cm-1": 503, "symmetry": "Bg", "allowed_in": "Raman", "gruneisen_parameter": 0.84, "slope_cm-1_per_GPa": 2.1, "kinetic_energy_and_motion": "O 94%"}, {"frequency_cm-1": 530, "symmetry": "Au", "allowed_in": "infrared", "gruneisen_parameter": 0.83, "slope_cm-1_per_GPa": 2.2, "kinetic_energy_and_motion": "O 85%"}, {"frequency_cm-1": 571, "symmetry": "Ag", "allowed_in": "Raman", "gruneisen_parameter": 0.57, "slope_cm-1_per_GPa": 1.6, "kinetic_energy_and_motion": "O 87%"}, {"frequency_cm-1": 576, "symmetry": "Bg", "allowed_in": "Raman", "gruneisen_parameter": 0.48, "slope_cm-1_per_GPa": 1.4, "kinetic_energy_and_motion": "O 66%, B 33%"}, {"frequency_cm-1": 579, "symmetry": "Bu", "allowed_in": "infrared", "gruneisen_parameter": 0.81, "slope_cm-1_per_GPa": 2.4, "kinetic_energy_and_motion": "O 82%, B 16%"}, {"frequency_cm-1": 588, "symmetry": "Au", "allowed_in": "infrared", "gruneisen_parameter": 0.59, "slope_cm-1_per_GPa": 1.7, "kinetic_energy_and_motion": "O 88%"}, {"frequency_cm-1": 601, "symmetry": "Bu", "allowed_in": "infrared", "gruneisen_parameter": 0.63, "slope_cm-1_per_GPa": 1.9, "kinetic_energy_and_motion": "O 86%"}, {"frequency_cm-1": 605, "symmetry": "Bg", "allowed_in": "Raman", "gruneisen_parameter": 0.94, "slope_cm-1_per_GPa": 2.9, "kinetic_energy_and_motion": "O 94%"}, {"frequency_cm-1": 620, "symmetry": "Bu", "allowed_in": "infrared", "gruneisen_parameter": 0.81, "slope_cm-1_per_GPa": 2.5, "kinetic_energy_and_motion": "O 83%, B 16%"}, {"frequency_cm-1": 626, "symmetry": "Ag", "allowed_in": "Raman", "gruneisen_parameter": 0.89, "slope_cm-1_per_GPa": 2.8, "kinetic_energy_and_motion": "O 91%"}, {"frequency_cm-1": 640, "symmetry": "Bu", "allowed_in": "infrared", "gruneisen_parameter": 0.69, "slope_cm-1_per_GPa": 2.2, "kinetic_energy_and_motion": "O 87%"}, {"frequency_cm-1": 644, "symmetry": "Ag", "allowed_in": "Raman", "gruneisen_parameter": 0.62, "slope_cm-1_per_GPa": 2.0, "kinetic_energy_and_motion": "O 74%, B 25%"}, {"frequency_cm-1": 646, "symmetry": "Au", "allowed_in": "infrared", "gruneisen_parameter": 0.97, "slope_cm-1_per_GPa": 3.1, "kinetic_energy_and_motion": "O 94%"}, {"frequency_cm-1": 667, "symmetry": "Au", "allowed_in": "infrared", "gruneisen_parameter": 0.62, "slope_cm-1_per_GPa": 2.1, "kinetic_energy_and_motion": "O 78%, B 21%"}, {"frequency_cm-1": 672, "symmetry": "Bu", "allowed_in": "infrared", "gruneisen_parameter": 0.55, "slope_cm-1_per_GPa": 1.9, "kinetic_energy_and_motion": "O 75%, B 24%"}, {"frequency_cm-1": 677, "symmetry": "Bg", "allowed_in": "Raman", "gruneisen_parameter": 0.59, "slope_cm-1_per_GPa": 2.0, "kinetic_energy_and_motion": "O 79%, B 20%"}, {"frequency_cm-1": 693, "symmetry": "Ag", "allowed_in": "Raman", "gruneisen_parameter": 1.65, "slope_cm-1_per_GPa": 5.7, "kinetic_energy_and_motion": "B 60%, O 40%; stretches B–O"}, {"frequency_cm-1": 710, "symmetry": "Ag", "allowed_in": "Raman", "gruneisen_parameter": 0.88, "slope_cm-1_per_GPa": 3.1, "kinetic_energy_and_motion": "O 91%"}, {"frequency_cm-1": 711, "symmetry": "Au", "allowed_in": "infrared", "gruneisen_parameter": 1.51, "slope_cm-1_per_GPa": 5.4, "kinetic_energy_and_motion": "B 59%, O 40%; stretches B–O"}, {"frequency_cm-1": 719, "symmetry": "Bg", "allowed_in": "Raman", "gruneisen_parameter": 0.86, "slope_cm-1_per_GPa": 3.1, "kinetic_energy_and_motion": "O 63%, B 37%"}, {"frequency_cm-1": 722, "symmetry": "Au", "allowed_in": "infrared", "gruneisen_parameter": 0.88, "slope_cm-1_per_GPa": 3.2, "kinetic_energy_and_motion": "O 76%, B 23%"}, {"frequency_cm-1": 732, "symmetry": "Bg", "allowed_in": "Raman", "gruneisen_parameter": 1.69, "slope_cm-1_per_GPa": 6.2, "kinetic_energy_and_motion": "O 71%, B 29%; stretches B–O"}, {"frequency_cm-1": 763, "symmetry": "Bu", "allowed_in": "infrared", "gruneisen_parameter": 0.93, "slope_cm-1_per_GPa": 3.6, "kinetic_energy_and_motion": "O 54%, B 46%; stretches B–O"}, {"frequency_cm-1": 771, "symmetry": "Bg", "allowed_in": "Raman", "gruneisen_parameter": 0.73, "slope_cm-1_per_GPa": 2.8, "kinetic_energy_and_motion": "O 94%"}, {"frequency_cm-1": 772, "symmetry": "Au", "allowed_in": "infrared", "gruneisen_parameter": 0.7, "slope_cm-1_per_GPa": 2.7, "kinetic_energy_and_motion": "O 90%"}, {"frequency_cm-1": 781, "symmetry": "Ag", "allowed_in": "Raman", "gruneisen_parameter": 0.8, "slope_cm-1_per_GPa": 3.1, "kinetic_energy_and_motion": "O 78%, B 22%"}, {"frequency_cm-1": 797, "symmetry": "Bu", "allowed_in": "infrared", "gruneisen_parameter": 1.23, "slope_cm-1_per_GPa": 4.9, "kinetic_energy_and_motion": "O 50%, B 50%; stretches B–O"}, {"frequency_cm-1": 803, "symmetry": "Bg", "allowed_in": "Raman", "gruneisen_parameter": 0.71, "slope_cm-1_per_GPa": 2.9, "kinetic_energy_and_motion": "O 71%, B 29%"}, {"frequency_cm-1": 803, "symmetry": "Ag", "allowed_in": "Raman", "gruneisen_parameter": 1.34, "slope_cm-1_per_GPa": 5.4, "kinetic_energy_and_motion": "B 59%, O 41%; stretches B–O"}, {"frequency_cm-1": 809, "symmetry": "Bu", "allowed_in": "infrared", "gruneisen_parameter": 1.11, "slope_cm-1_per_GPa": 4.5, "kinetic_energy_and_motion": "O 56%, B 44%; stretches B–O"}, {"frequency_cm-1": 816, "symmetry": "Au", "allowed_in": "infrared", "gruneisen_parameter": 0.71, "slope_cm-1_per_GPa": 2.9, "kinetic_energy_and_motion": "O 73%, B 27%"}, {"frequency_cm-1": 862, "symmetry": "Au", "allowed_in": "infrared", "gruneisen_parameter": 0.85, "slope_cm-1_per_GPa": 3.7, "kinetic_energy_and_motion": "B 75%, O 24%; stretches B–O"}, {"frequency_cm-1": 866, "symmetry": "Bu", "allowed_in": "infrared", "gruneisen_parameter": 1.01, "slope_cm-1_per_GPa": 4.4, "kinetic_energy_and_motion": "O 81%, B 18%; stretches B–O"}, {"frequency_cm-1": 896, "symmetry": "Ag", "allowed_in": "Raman", "gruneisen_parameter": 0.86, "slope_cm-1_per_GPa": 3.9, "kinetic_energy_and_motion": "B 70%, O 30%; stretches B–O"}, {"frequency_cm-1": 928, "symmetry": "Bg", "allowed_in": "Raman", "gruneisen_parameter": 0.78, "slope_cm-1_per_GPa": 3.6, "kinetic_energy_and_motion": "B 75%, O 25%; stretches B–O"}, {"frequency_cm-1": 941, "symmetry": "Ag", "allowed_in": "Raman", "gruneisen_parameter": 0.82, "slope_cm-1_per_GPa": 3.9, "kinetic_energy_and_motion": "O 96%; stretches B–O"}, {"frequency_cm-1": 947, "symmetry": "Au", "allowed_in": "infrared", "gruneisen_parameter": 1.02, "slope_cm-1_per_GPa": 4.8, "kinetic_energy_and_motion": "B 63%, O 37%; stretches B–O"}, {"frequency_cm-1": 948, "symmetry": "Bu", "allowed_in": "infrared", "gruneisen_parameter": 1.02, "slope_cm-1_per_GPa": 4.8, "kinetic_energy_and_motion": "B 52%, O 48%; stretches B–O"}, {"frequency_cm-1": 979, "symmetry": "Bu", "allowed_in": "infrared", "gruneisen_parameter": 0.68, "slope_cm-1_per_GPa": 3.4, "kinetic_energy_and_motion": "B 88%; stretches B–O"}, {"frequency_cm-1": 982, "symmetry": "Ag", "allowed_in": "Raman", "gruneisen_parameter": 0.62, "slope_cm-1_per_GPa": 3.0, "kinetic_energy_and_motion": "B 88%; stretches B–O"}, {"frequency_cm-1": 1000, "symmetry": "Bg", "allowed_in": "Raman", "gruneisen_parameter": 0.96, "slope_cm-1_per_GPa": 4.8, "kinetic_energy_and_motion": "B 63%, O 36%; stretches B–O"}, {"frequency_cm-1": 1003, "symmetry": "Au", "allowed_in": "infrared", "gruneisen_parameter": 1.04, "slope_cm-1_per_GPa": 5.2, "kinetic_energy_and_motion": "B 70%, O 29%; stretches B–O"}, {"frequency_cm-1": 1018, "symmetry": "Bg", "allowed_in": "Raman", "gruneisen_parameter": 0.78, "slope_cm-1_per_GPa": 4.0, "kinetic_energy_and_motion": "B 61%, O 38%; stretches B–O"}, {"frequency_cm-1": 1022, "symmetry": "Bu", "allowed_in": "infrared", "gruneisen_parameter": 0.99, "slope_cm-1_per_GPa": 5.0, "kinetic_energy_and_motion": "B 63%, O 36%; stretches B–O"}, {"frequency_cm-1": 1035, "symmetry": "Ag", "allowed_in": "Raman", "gruneisen_parameter": 0.89, "slope_cm-1_per_GPa": 4.6, "kinetic_energy_and_motion": "B 74%, O 26%; stretches B–O"}, {"frequency_cm-1": 1046, "symmetry": "Bg", "allowed_in": "Raman", "gruneisen_parameter": 0.77, "slope_cm-1_per_GPa": 4.0, "kinetic_energy_and_motion": "B 72%, O 27%; stretches B–O"}, {"frequency_cm-1": 1061, "symmetry": "Au", "allowed_in": "infrared", "gruneisen_parameter": 0.77, "slope_cm-1_per_GPa": 4.1, "kinetic_energy_and_motion": "B 70%, O 29%; stretches B–O"}, {"frequency_cm-1": 1078, "symmetry": "Au", "allowed_in": "infrared", "gruneisen_parameter": 0.89, "slope_cm-1_per_GPa": 4.8, "kinetic_energy_and_motion": "B 64%, O 36%; stretches B–O"}, {"frequency_cm-1": 1096, "symmetry": "Ag", "allowed_in": "Raman", "gruneisen_parameter": 0.92, "slope_cm-1_per_GPa": 5.1, "kinetic_energy_and_motion": "B 72%, O 28%; stretches B–O"}, {"frequency_cm-1": 1104, "symmetry": "Bg", "allowed_in": "Raman", "gruneisen_parameter": 0.88, "slope_cm-1_per_GPa": 4.9, "kinetic_energy_and_motion": "B 66%, O 34%; stretches B–O"}, {"frequency_cm-1": 1118, "symmetry": "Bu", "allowed_in": "infrared", "gruneisen_parameter": 0.79, "slope_cm-1_per_GPa": 4.4, "kinetic_energy_and_motion": "B 78%, O 22%; stretches B–O"}], "bulk_modulus_GPa": 200, "percent_change_of_axes_for_1_percent_of_volume": {"a": 0.38, "b": 0.38, "c": 0.24}}, "structure": {"cell": {"a": 4.567, "b": 7.258, "c": 9.321, "beta": 90.58}, "sites": [["Y", "4e", 0.0035, 0.1042, 0.6659], ["Cu", "2a", 0, 0, 0], ["B", "4e", 0.4615, 0.7336, 0.082], ["B", "4e", 0.4711, 0.0987, 0.1603], ["O", "4e", 0.2155, 0.5894, 0.3365], ["O", "4e", 0.2315, 0.6125, 0.0432], ["O", "4e", 0.3224, 0.5864, 0.6374], ["O", "4e", 0.3432, 0.1675, 0.2982], ["O", "4e", 0.3563, 0.2203, 0.0447]], "relaxed_in": "r²SCAN", "starting_structure": "a guess, made by putting other elements into another crystal's structure, and relaxing or resizing it with learned potentials"}, "ground_state": {"method": "r²SCAN", "program": "dft", "energy_above_hull_meV_per_atom": 3, "magnetic_order": "ferromagnetic", "kind_of_order_is_decided_in_this_method": false}, "notes_on_the_results": {"notes": ["A separate calculation of its harmonic spectrum, by frozen waves, found no imaginary mode at its own wavevectors.", "The remaining notes are on the crystal's structure and ground state.", "The magnetic order is undecided, since the lowest states are too close to rank with confidence.", "Without a U, the gap in r²SCAN of a compound with moments on an open d shell can be several times too narrow."]}, "run_times": {"this_property": ["r²SCAN relaxation in a fixed cell, 7 runs (34 atoms, 120 k-points, spin-polarised): from 37 s (3 steps) to 72 s (5 steps) on 16 vCPUs (AMD EPYC), summing to 6.6 min.", "r²SCAN finite-difference Γ-point phonons with their ground state, 3 runs (34 atoms, 72 k-points, spin-polarised): 13 to 22 min each on 16 vCPUs, summing to 56 min.", "Together these used 17 vCPU-hours."]}}